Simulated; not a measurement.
{"formula": "Cr2SiO4", "space_group": "Fddd", "property": "the elastic constants, and the bulk, shear and Young's moduli", "method": {"name": "small strains, starting from the crystal as relaxed in BEEF-vdW", "program": "VASP 6.6.1", "run_in": "BEEF-vdW", "as_run": ["VASP strained the relaxed crystal, in BEEF-vdW."], "by_quantity": ["bulk modulus: BEEF-vdW, Hill's mean"], "in_general": "The cell is strained slightly along each independent direction, its atoms are relaxed, and the elastic constants are read from the stresses, in the ground state's own method and magnetic order. The moduli are Hill's means for a dense polycrystal at 0 K. They say how a perfect crystal gives at first, and nothing of when it yields or breaks. Our DFT code, VASP or ABINIT gives the forces and stresses, and our own scripts fit the constants to them. Outside our DFT code they also relax the atoms, and they correct VASP's stress for its cutoff."}, "notes": ["VASP strained the relaxed crystal, in BEEF-vdW."], "caution": "Some of these results are doubtful; see the notes after them.", "values": {"bulk_modulus_in_GPa": 97, "shear_modulus_in_GPa": 59, "Young's_modulus_in_GPa": 148}, "structure": {"origin_choice": 2, "cell": {"a": 5.749, "b": 9.936, "c": 11.201}, "sites": [["Cr", "16f", 0.125, 0.4929, 0.125], ["Si", "8a", 0.125, 0.125, 0.125], ["O", "32h", 0.045, 0.2729, 0.4508]], "relaxed_in": "BEEF-vdW", "starting_structure": "a measured one from the Crystallography Open Database"}, "notes_on_the_results": {"notes": ["Elastic constants in GPa (atoms relaxed under strains of about 1%, x along a and y in the plane of a and b): C₁₁ = 286, C₁₂ = 45.6, C₁₃ = 133, C₂₂ = 71.0, C₂₃ = 44.9, C₃₃ = 340, C₄₄ = 37.8, C₅₅ = 86.7, C₆₆ = 50.7.", "A polycrystal, by Hill's mean: bulk modulus 97.4 GPa, shear modulus 59.2 GPa, Young's modulus 148 GPa, Poisson's ratio 0.25. The crystal is so anisotropic that the mean is only a rough guide, since Reuss's and Voigt's bounds put the bulk modulus between 67.7 and 127 GPa."]}, "run_times": {"this_calculation": ["The learned potential PET-OMat, finite-difference Hessian to precondition DFT's relaxation, 7 runs (14 atoms): 15 to 16 s each on 4 vCPUs (AMD EPYC), summing to 1.8 min.", "VASP, BEEF-vdW relaxation in a fixed cell for the elastic constants, 7 runs (14 atoms, 5×5×5 k-mesh, spin-polarised): from 5.7 min (2 steps) to 22 min (6 steps) on 16 vCPUs (AMD EPYC), summing to 2.1 h.", "Together these used 33 vCPU-hours."]}}